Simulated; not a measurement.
{"material": "amorphous In₈₅Ge₁₅ oxide", "nominal_atomic_percent": {"Ge": 5.83, "In": 33.01, "O": 61.17}, "how_its_cells_were_made": "The learned potential PET-MAD-S 1.6 cooled 6 melts of about 103 atoms (starting temperature 2900 to 3500 K) at 65 to 210 K/ps, with its pressure corrected to DFT's, to 45% of their starting temperature, and then to 300 K in a few ps. VASP, in r²SCAN+rVV10 without spin, then relaxed each glass's atoms and volume at 0 K. Springs kept the hot anions from pairing. So fast a quench leaves more disorder than a real glass has, and the composition may really crystallise or unmix.", "cell": "Number 6 of 6. One cell's values scatter about the glass's.", "atoms_in_the_cell": {"Ge": 6, "In": 34, "O": 63}, "structure": {"method": "A learned potential's quench, last relaxed in r²SCAN+rVV10 by our DFT code.", "cubic_cell_side_angstrom": 11.073, "positions_angstrom": {"Ge": [[9.14, 7.35, 7.62], [0.5, 7.95, 1.24], [3.4, 8.6, 2.51], [2.03, 5.19, 4.47], [5.19, 3.06, 8.5], [4.92, 4.82, 3.53]], "In": [[7.99, 1.42, 0.26], [9.48, 10.39, 7.83], [2.15, 2.66, 9.87], [0.25, 2.48, 3.3], [7.29, 4.69, 5.94], [9.05, 1.97, 6.02], [0.69, 10.25, 4.33], [7.98, 4.58, 9.14], [2.08, 0.24, 1.04], [8.0, 4.04, 2.79], [4.83, 2.2, 1.42], [10.3, 2.11, 9.22], [1.12, 7.33, 6.5], [2.31, 5.35, 1.33], [1.94, 10.54, 7.6], [4.67, 10.93, 9.97], [8.05, 9.66, 5.14], [5.26, 5.21, 11.03], [2.76, 7.87, 9.85], [4.51, 8.07, 5.65], [5.8, 10.81, 7.07], [3.65, 5.31, 7.24], [0.51, 5.58, 9.27], [6.39, 7.81, 8.38], [10.04, 6.67, 3.55], [10.55, 10.4, 10.67], [3.6, 0.28, 4.71], [8.34, 7.31, 11.04], [6.39, 1.49, 3.87], [5.86, 10.05, 1.86], [9.18, 9.78, 2.47], [10.16, 4.62, 0.69], [1.19, 2.48, 6.62], [6.89, 7.03, 2.94]], "O": [[9.8, 3.23, 2.16], [0.54, 6.14, 4.82], [0.96, 7.21, 10.66], [9.75, 10.81, 4.36], [3.91, 9.57, 1.11], [11.01, 8.62, 2.96], [10.74, 2.89, 5.2], [0.16, 9.82, 8.77], [3.7, 6.5, 11.05], [5.27, 1.34, 8.49], [4.94, 8.2, 3.37], [6.01, 9.77, 8.89], [4.85, 3.11, 3.55], [3.47, 1.31, 11.04], [7.7, 2.9, 4.66], [9.38, 8.65, 6.49], [3.85, 9.96, 6.4], [9.56, 5.73, 10.01], [2.44, 4.12, 5.86], [0.06, 6.21, 1.79], [7.02, 8.4, 1.29], [0.66, 1.28, 10.66], [9.85, 8.55, 0.65], [5.33, 1.05, 5.55], [3.05, 9.79, 9.29], [1.04, 9.29, 6.17], [8.47, 5.83, 1.58], [2.31, 1.45, 8.11], [6.95, 2.46, 1.86], [1.49, 4.14, 3.1], [2.94, 6.64, 5.57], [10.5, 1.18, 7.34], [6.08, 0.47, 0.35], [8.39, 5.52, 4.26], [3.87, 3.91, 0.82], [1.76, 0.75, 5.47], [9.42, 0.23, 1.18], [3.65, 3.87, 8.91], [4.64, 0.59, 2.81], [3.4, 5.63, 3.3], [6.21, 3.58, 9.88], [10.6, 6.44, 7.55], [7.75, 6.26, 7.4], [6.42, 8.82, 6.19], [8.46, 8.14, 3.71], [7.22, 10.64, 3.36], [2.11, 6.5, 8.26], [1.1, 4.3, 10.99], [5.75, 5.75, 4.79], [5.94, 5.31, 2.13], [6.74, 6.3, 10.0], [2.69, 9.64, 3.73], [1.23, 0.77, 2.8], [8.51, 8.29, 8.99], [4.66, 7.1, 7.6], [2.19, 7.47, 2.01], [7.93, 0.18, 6.6], [8.97, 0.44, 9.6], [5.5, 4.09, 7.1], [1.13, 9.59, 0.66], [0.56, 3.58, 8.47], [8.97, 3.15, 10.49], [8.34, 3.5, 7.39]]}}, "density": {"method": "The volume that VASP's r²SCAN+rVV10 gave after the learned potential's quench.", "known_error": "It was 4% from the measured density (root mean square) in 45 oxide glasses and dense films.", "g_per_cm3": 6.54}, "thermal_conductivity": {"method": "Calculated by the harmonic theory of Allen and Feldman, in r²SCAN+rVV10 without spin, by our plane-wave PAW DFT code. That relaxed the cell's atoms again at its volume, to 0.003 eV/Å, and found its force constants by perturbation theory, at 500 eV and Γ. They were interpolated to 4×4×4 wavevectors, with the long-ranged forces of the Born charges. A mode's diffusivity sums its couplings to the others by the heat flux, and we gave that sum's delta function a Gaussian's standard deviation of 0.98 meV, which is four spacings of the lower half of the modes. The modes have Bose–Einstein statistics, and the structure is frozen at every temperature. Anharmonicity, the long free paths of sound waves, any electrons' heat and a film's interfaces are left out.", "known_error": "It usually reads low, and it failed its check on films. For about 55 bulk oxide glasses at room temperature, it gave a median 0.8 of the measured value, and 0.65 to 1.1 for eight in ten. About a quarter of those were measured as diffusivities, which we multiplied by our own heat capacities. For 19 oxide and nitride films the median was 0.8 too, but that range was 0.5 to 1.6, and it predicted the changes between one laboratory's films no better than assuming none. In–Zn and In–Ga–Zn oxides read 0.45 to 0.75, and no oxide of Hf or Zr could be checked. Other temperatures are nearly unchecked, and the cold values can be much lower still, as Si₃N₄'s was at 100 K.", "at_300_k_w_per_m_k": 0.759, "along_x_y_and_z_at_300_k_w_per_m_k": [0.776, 0.736, 0.764], "by_temperature_w_per_m_k": {"100 K": 0.433, "150 K": 0.565, "200 K": 0.655, "250 K": 0.717, "300 K": 0.759, "400 K": 0.809, "500 K": 0.836, "600 K": 0.852}}, "dielectric_response": {"method": "Perturbation theory in r²SCAN+rVV10 by our DFT code, on a shifted 2×2×2 mesh, with the ions' part from the harmonic modes at Γ. One soft mode can dominate that part in a cell.", "known_error": "These weren't themselves checked against measurements. In 356 oxide cells both constants were a median 2% above those of a method in VASP, whose static constant erred by about 25% against measured oxides. That one was 1.6 to 1.8 times too high for five of nine films with much La or Zr, and only 0.4 to 0.6 of the four highest measured constants, those of Nb₂O₅, SrTa₂O₆, LaLuO₃ and a bismuth borate.", "electronic_dielectric_constant": 4.24, "static_dielectric_constant": 15.9, "mean_born_charges_e": {"Ge": 3.49, "In": 3.28, "O": -2.1}}, "notes_on_the_results": {"remarks": ["1 of the 6 melts showed Bragg peaks at first, and ended amorphous only when cooled again, faster."]}, "run_times": ["r²SCAN+rVV10 relaxation, perturbation theory with a field and Allen–Feldman sums in our DFT code (103 atoms): 727 s on 16 vCPUs (AMD EPYC)."]}